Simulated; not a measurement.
{"formula": "HoAuPb", "space_group": "F-43m", "property": "optical response and colour of a metal", "method": {"name": "r²SCAN", "program": "our DFT code", "known_error": "In our tests on 21 metals, its reflectance near 633 nm missed the measured one by 4 percentage points in the median, but by 19 to 28 in copper, TiN and AuAl₂, and in an earlier test by 38 in VN."}, "notes": ["The spectrum is that of independent particles, without local fields or spin–orbit coupling. The free electrons' damping isn't calculated, but taken as 0.1 eV. The transitions between bands are smeared by 0.1 eV, and their lifetimes, which would smooth peaks and dips, are left out.", "A reflectance is a flat surface's at normal incidence, and the colour is that of its mirror reflection in daylight. They and ε are means over polarisations. The film is free-standing and has that mean ε, and the sunlight is AM1.5G. The sphere is far smaller than the wavelength, and a value for a range is a mean over photon energy.", "r²SCAN puts the filled d bands of Au too high, so any transitions from them begin too low, in a true metal by some tenths of an eV. The 4f electrons of Ho are held in the core, so every transition from or to them is missing.", "The remaining notes are on the crystal's structure and ground state.", "Ho is calculated as trivalent, with its 4f electrons held in the core, so their moment and levels are left out. Its PAW file is pslibrary's, regenerated with an added f projector that was set by agreement with VASP.", "The ground state's values with spin–orbit coupling are our DFT code's without it, plus the changes that VASP finds in r²SCAN, since our DFT code can't add it with our PAW files that hold 4f electrons in the core."], "caution": "Some of these results are doubtful; see the notes after them.", "structure": {"cell": {"a": 6.756}, "sites": [["Ho", "4a", 0, 0, 0], ["Au", "4c", 0.25, 0.25, 0.25], ["Pb", "4b", 0.5, 0.5, 0.5]], "relaxed_in": "r²SCAN", "starting_structure": "a measured one from the Crystallography Open Database"}, "values": {"unscreened_plasma_energy_of_free_electrons_eV": null, "lowest_plasmon_eV": null, "interband_onset_eV": null, "reflectance_percent": {"450 nm": 53, "550 nm": 57, "633 nm": 57, "650 nm": 57}, "permittivity_at_633_nm": {"ε1": 13, "ε2": 32}, "interband_ε2": {"0.5 eV": 9.0, "0.75 eV": 11, "1 eV": 12, "1.25 eV": 14, "1.5 eV": 24, "2 eV": 32, "3 eV": 14, "5 eV": 7.4}, "colour_CIELAB": {"L*": 80, "a*": -1, "b*": 3, "C*": 4}, "sunlight_absorbed_by_an_opaque_piece_percent": 47, "daylight_through_a_10_nm_film_percent": 15, "absorption_of_a_small_sphere_in_water_um2_per_um3": {"400 to 700 nm": 12, "700 to 1350 nm": 2.0}, "mean_interband_ε2_from_800_to_2500_nm": 14}, "ground_state": {"method": "r²SCAN", "program": "our DFT code", "energy_above_hull_meV_per_atom": 0, "magnetic_order_without_4f_moments": "none"}, "notes_on_the_results": {"notes": ["In this method it is a semimetal, whose few free carriers depend on how the Fermi level is smeared. Their plasma energy comes out about 0.5 eV, which is too rough to count as a value, and the plasmon gets none either.", "Up to 8 eV, the mean ε₂ of the transitions between bands has local peaks of 32 at 2.0 eV and 16 at 3.7 eV. It is already over 1 at 0.3 eV, the lowest energy that is looked at, so no onset is given.", "Between 0.5 and 5 eV, a small sphere of it in water absorbs with its most prominent peak at 4.48 eV, where its cross-section for each volume is 55 μm² per μm³ and ε is −3.5 + 8.7i. By 5 eV that cross-section has risen further, to 72. The sphere's plasmon needs ε₁ near −3.5 and a small ε₂.", "The remaining notes are on the crystal's structure and ground state.", "The ground state's bands, in r²SCAN, touch or overlap only slightly, and that functional can close a real gap."]}, "run_times": {"this_property": ["Our DFT code, r²SCAN single point with independent-particle optics (3 atoms, 9×9×9 k-mesh, 27 empty bands): 49 s on 4 vCPUs (AMD EPYC)."]}}